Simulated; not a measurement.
{"formula": "SrTiO3", "space_group": "Pm-3m", "property": "point defect", "of": {"defect": "interstitial Sr"}, "method": {"name": "r²SCAN supercell at one k-point, searched from several starting structures in PBEsol, corrected for its size, and set against HSE06's band edges, with the energies of the states that are stable or nearly so from a larger supercell of 130 atoms", "program": "VASP 6.6.1, with our DFT code for the band edges and the permittivity, and pydefect 0.10.1 for the correction", "known_error": "This sort of defect wasn't checked systematically, but donors' levels deeper than 0.1 eV were 0.4 eV from measured ones on average, and anion vacancies' 0.6 eV; formation energies were 0.5 eV off for Schottky and Frenkel pairs, nearly all in halides, and a like calculation of neutral oxygen vacancies was 0.8 eV off; those tests had no larger supercell."}, "notes": ["Only its likeliest places were calculated, so a lower one may have been missed. Only the nearest neighbours are listed, so longer bonds may be left out. In such a compound of Ti, HSE06's gap may be too wide as well as too narrow, and the levels' depths err with it. The edges' error also passes into the formation energies of charged states, and of those with a shallow or localised carrier.", "The remaining notes are on the crystal's structure and ground state.", "The gap in r²SCAN is typically 20 to 30% too narrow, by our tests."], "caution": "Some of these results are doubtful; see the notes after them.", "structure": {"cell": {"a": 3.907}, "sites": [["Sr", "1a", 0, 0, 0], ["Ti", "1b", 0.5, 0.5, 0.5], ["O", "3c", 0, 0.5, 0.5]], "relaxed_in": "r²SCAN", "starting_structure": "a measured one from the Crystallography Open Database"}, "values": {"host_band_gap_eV": 3.34, "stable_charges": [2, 1, 0], "further_charges_may_be_stable": true, "transition_levels": [{"charges": "+2/+1", "above_valence_band_eV": 3.33, "below_conduction_band_eV": 0.0, "kind": "shallow donor"}, {"charges": "+1/0", "above_valence_band_eV": 3.34, "below_conduction_band_eV": 0.0, "kind": "shallow donor"}], "formation_energy_with_fermi_level_at_valence_band_top_eV": {"+2": -0.21, "+1": 3.12, "0": 6.46}, "formation_energy_with_fermi_level_in_mid_gap_eV": 3.13, "growth_for_these_energies": {"favours_the_defect": "most", "chemical_potentials_from_elements_at_0_K_eV": {"Sr": -0.83}, "in_equilibrium_with": ["solid Sr₄Ti₃O₁₀ from the Materials Project", "solid Ti₂O from the Materials Project"]}, "opposite_growth": {"chemical_potentials_from_elements_at_0_K_eV": {"Sr": -6.19}, "in_equilibrium_with": ["O₂ gas at 1000 K and 1 bar", "solid TiO₂ from the Materials Project"], "adds_to_formation_energy_eV": 5.36}}, "ground_state": {"method": "r²SCAN", "program": "our DFT code", "energy_above_hull_meV_per_atom": 0, "magnetic_order": "none"}, "notes_on_the_results": {"notes": ["The perfect crystal gains by a distortion that a defect or a carrier set off in another calculation, so it is probably unstable at 0 K, and these numbers are for the undistorted form.", "Charges from +2 to 0 were calculated, in a supercell of 60 atoms whose images lie 9.6 Å apart. There, at one mean-value k-point, away from Γ, VASP relaxed five defect structures with PBEsol, and then, with r²SCAN, the best at each charge that the defect held. A relaxation stops, often at its first step in the second functional, once it is predicted to gain under 4 meV more in the first or 8 meV in the second, and that gain is counted. One that runs out of steps may have up to 50 meV left. The size correction (after Kumagai and Oba) uses a static permittivity taken as over 200. In our DFT code's perturbation theory with r²SCAN a polar vibration is imaginary, at 87i cm⁻¹, so the crystal has no static permittivity of its own, and that vibration is taken as real and very soft.", "Aligned by the mean electrostatic potential, HSE06's valence-band top lies 0.70 eV below r²SCAN's, and its conduction-band bottom 0.40 eV above r²SCAN's, whose gap is 2.24 eV with the supercell's settings. Unless it is said below, a deep level stays put while those edges move, so its depth changes by that edge's shift.", "With r²SCAN, VASP also relaxed the states that are stable or nearly so in a larger supercell, of 130 atoms whose images lie 12.4 Å apart, and corrected them likewise. That changed their energies by −0.34 eV at +2. The results include those changes, while the structures and any other state's energy are the first cell's. Counting from the valence-band top, the first cell alone gave (+2/+1) shallow, under 0.01 eV from the conduction-band bottom by a hydrogen-like model; (+1/0) shallow, under 0.01 eV from the conduction-band bottom by a hydrogen-like model. A still larger cell might move the formation energy by up to as much again, either way.", "The level (+2/+1) is shallow: no deeper state of its electron was found by a search that began in PBEsol, and a hydrogen-like model with a calculated band mass of 0.9 free-electron masses binds it by under 0.01 eV. The level (+1/0) is shallow: no deeper state of its electron was found by a search that began in PBEsol, and a hydrogen-like model with a calculated band mass of 0.9 free-electron masses binds it by under 0.01 eV.", "At a charge of +2, it has 6 O at 2.26 to 2.75 Å and 1 Sr at 2.46 Å, and one Sr atom has moved 1.2 Å away from it.", "From its element at 0 K, whatever else that would form, it costs 0.83 eV less.", "No run was made at a negative charge, since the search stops where PBEsol shows no level of the defect's own for more electrons, so such a state isn't ruled out.", "O₂ is taken as no richer than at 1000 K and 1 bar, and all else is at 0 K. With the Fermi level less than 0.10 eV above the valence-band top its energy is below zero, so it would form until it had pushed the Fermi level back."]}, "run_times": {"this_property": ["Our DFT code, r²SCAN single point (5 atoms, 128 k-points): 6 s on 4 vCPUs (Intel Xeon Platinum 8259CL).", "Our DFT code, HSE06 single point (5 atoms, 128 k-points): 5 s on 16 vCPUs (AMD EPYC).", "Our DFT code, r²SCAN single point with band energies (5 atoms, 500 k-points, bands at 4 k-points): 4 s on 4 vCPUs (AMD EPYC).", "Our DFT code, r²SCAN DFPT Γ-point phonons, permittivity and Born charges with their ground state (5 atoms, 256 k-points, 256-point k-mesh for the density and further k-points of its own for the field's response): 16 s on 4 vCPUs (Intel Xeon 6975P-C).", "pydefect, finite-size charge corrections, 7 runs: 2 to 3 s each on 4 vCPUs (AMD EPYC), summing to 16 s.", "Its runs, timed or not, include those on the perfect crystal, and any on an element, but not those behind its hull of competing phases."]}}